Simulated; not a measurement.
{"formula": "Pb3ZrTi2O9", "space_group": "Cm", "property": "point defect", "of": {"defect": "Bi on Pb's site", "site": ["Pb", "2a", 0, 0, 0]}, "method": {"name": "r²SCAN supercell at one k-point, searched from several starting structures in PBEsol, corrected for its size, and set against HSE06's band edges", "program": "VASP 6.6.1, with our DFT code for the band edges and the permittivity, and pydefect 0.10.1 for the correction"}, "notes": ["Charges from +1 to −1 were calculated, in a supercell of 90 atoms whose images lie 10.3 Å apart. There, at one mean-value k-point, away from Γ, VASP relaxed twelve defect structures with PBEsol, and then, with r²SCAN, the best at each charge that the defect held. A relaxation stops, often at its first step in the second functional, once it is predicted to gain under 4 meV more in the first or 8 meV in the second, and that gain is counted. One that runs out of steps may have up to 50 meV left. The size correction (after Kumagai and Oba) uses a static permittivity of 22 to 172 by axis. Of three sites it is on the one that is lowest at a charge of +1, by 0.06 and 0.17 eV in PBEsol. Its other charges were started only there, and on another site its levels may differ.", "Only the nearest neighbours are listed, so longer bonds may be left out. In such a compound of Pb and Ti, HSE06's gap may be too wide as well as too narrow, and the levels' depths err with it. The edges' error also passes into the formation energies of charged states, and of those with a shallow or localised carrier.", "The remaining notes are on the crystal's structure and ground state.", "The gap in r²SCAN is typically 20 to 30% too narrow, by our tests."], "caution": "Some of these results are doubtful; see the notes after them.", "structure": {"cell": {"a": 10.277, "b": 5.603, "c": 7.035, "beta": 85.87}, "sites": [["Pb", "2a", 0, 0, 0], ["Pb", "2a", 0.3346, 0, 0.3257], ["Pb", "2a", 0.6577, 0, 0.6918], ["Zr", "2a", 0.976, 0, 0.4957], ["Ti", "2a", 0.3055, 0, 0.8242], ["Ti", "2a", 0.6511, 0, 0.1651], ["O", "2a", 0.1192, 0, 0.6615], ["O", "2a", 0.4409, 0, -0.0332], ["O", "2a", 0.7878, 0, 0.3039], ["O", "4b", 0.0345, 0.2623, 0.297], ["O", "4b", 0.1962, 0.2527, -0.0254], ["O", "4b", 0.358, 0.2449, 0.6414]], "relaxed_in": "r²SCAN", "starting_structure": "a calculated one from the Materials Project"}, "values": {"host_band_gap_eV": 3.38, "stable_charges": [1], "further_charges_may_be_stable": true, "transition_levels": [], "formation_energy_with_fermi_level_at_valence_band_top_eV": {"+1": -1.81}, "formation_energy_with_fermi_level_in_mid_gap_eV": -0.12, "growth_for_these_energies": {"favours_the_defect": "most", "chemical_potentials_from_elements_at_0_K_eV": {"Bi": 0.0, "Pb": -0.34}, "in_equilibrium_with": ["the phases into which the crystal would decompose, in its place", "elemental Bi", "solid PbO from the Materials Project", "solid PbTiO₃ from the Materials Project", "solid Bi₁₂TiO₂₀ from the Materials Project"]}}, "ground_state": {"method": "r²SCAN", "program": "our DFT code", "energy_above_hull_meV_per_atom": 20, "magnetic_order": "none"}, "notes_on_the_results": {"notes": ["Aligned by the mean electrostatic potential, HSE06's valence-band top lies 0.40 eV below r²SCAN's, and its conduction-band bottom 0.51 eV above r²SCAN's, whose gap is 2.48 eV with the supercell's settings. These values leave out spin–orbit coupling, which narrows the ground state's gap by 0.03 eV. Unless it is said below, a deep level stays put while those edges move, so its depth changes by that edge's shift.", "It isn't known whether the defect can turn negative.", "At a charge of +1, it has 8 O at 2.25 to 2.98 Å, where Pb had 8 O at 2.46 to 2.94 Å. At a charge of 0 the defect has the localised electron. 77% of its orbital is on one Ti, with 6% on another Ti nearby. The first Ti's 6 bonds to O, of 1.78 to 2.63 Å, lengthen by between 0.03 and 0.09 Å.", "These energies put the crystal 20 meV per atom above its competing phases of other formulas, which is within the functional's error, so it is taken as level with them, which narrows the chemical potentials' range or fixes them.", "The following capture's numbers are only for information, and aren't settled, since the energy of one of its two charges isn't. At a charge of 0 the defect can capture a hole from the valence-band top, which frees 3.09 eV. The atoms then move, by 1.8 amu^½ Å in mass-weighted distance, and give 0.65 eV to phonons, so the emission peaks at 2.44 eV. Of that relaxation, 0.25 eV is the correction for the cell's size, mostly for the ions' polarisation beyond it. The motion and its forces are only those within the cell. By the forces that set off that motion, the phonons' mean energy is 77 meV, and so the Huang–Rhys factor is 8.5. That makes the band 0.53 eV wide at half its height in the cold, and 0.56 eV at 300 K. The two states' parabolas cross 2.3 eV up, which is the classical barrier to capture without light. Any error in HSE06's gap passes into these energies.", "Spin–orbit coupling is left out, and could move a level in the 6p shell of Bi by half an eV or more, though hardly one in its 6s shell. At a charge of −1 the extra electrons spread widely from each of the search's usual starting structures that settled in PBEsol, whose conduction band lies too low. So four distorted starting structures were relaxed again at a k-point where that band lies 0.19 eV higher. None gave a settled structure with those electrons localised in the gap. A DX centre isn't ruled out.", "An electron traps itself beside it by 0.29 eV, and in the perfect crystal by 0.20 eV, so the defect hardly binds it, and the energy and levels at a charge of 0 aren't counted.", "These numbers aren't settled, and are only for information. With the Fermi level at the valence-band top, the formation energy came out at 1.28 eV at a charge of 0. A localised carrier's energy is from an orbital of the distorted cell without it, and moves with its band edge from r²SCAN to HSE06. Counted from the valence-band top, the runs put the level (+1/0) at 3.09 eV.", "O₂ is taken as no richer than at 1000 K and 1 bar, and all else is at 0 K. With the Fermi level less than 1.81 eV above the valence-band top its energy is below zero, so it would form until it had pushed the Fermi level back."], "on_the_method": {"known_error": "Twenty donors' levels were 0.15 eV from measured ones on average, but the seven deeper than 0.1 eV were 0.4 off and the worst 1.4; formation energies were 0.5 eV off for Schottky and Frenkel pairs, nearly all in halides, and a like calculation of neutral oxygen vacancies was 0.8 eV off."}}, "run_times": {"this_property": ["Our DFT code, r²SCAN single point (15 atoms, 48 k-points): 14 s on 4 vCPUs (Intel Xeon).", "Our DFT code, HSE06 single point with band energies (15 atoms, 48 k-points, bands at 4 k-points): 63 s on 16 vCPUs (AMD EPYC).", "Our DFT code, r²SCAN single point with band energies (15 atoms, 90 k-points, bands at 4 k-points): 22 s on 4 vCPUs (Intel Xeon).", "Our DFT code, r²SCAN DFPT Γ-point phonons, permittivity and Born charges with their ground state (15 atoms, 48 k-points, further k-points of its own for the field's response): 40 s on 16 vCPUs (AMD EPYC).", "Our DFT code, r²SCAN DFPT Γ-point phonons with their ground state (15 atoms, 240 k-points): 98 s on 16 vCPUs (AMD EPYC).", "pydefect, finite-size charge corrections, 18 runs: 2 to 4 s each on 4 vCPUs, summing to 54 s.", "Its runs, timed or not, include those on the perfect crystal, and any on an element, but not those behind its hull of competing phases."]}}